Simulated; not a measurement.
{"material": "amorphous SiO₂/largely crystalline HfO₂ with an oxide layer of 50% Ga and 50% V", "family": "dipole layers between amorphous silica and largely crystalline hafnia", "design": {"dopant": "V", "codopant": "Ga", "share": 50}, "added_cations_1e14_per_cm2": {"Ga": 3.63, "V": 3.63}, "method": "Learned potentials made this structure. NEP89 quenched the two films, and PET-MAD relaxed them, and then, with every mass set to 25 u, melted the middle of the stack at 5000 K, held it at 3200 K for 4.5 ps, cooled it to 1400 K in 9 ps and then to 100 K, and relaxed it. r²SCAN at 500 eV (PAW, Γ point, dipole correction) then relaxed it for up to 12 steps, towards 0.12 eV/Å. Atoms tagged 0 stayed where the potentials put them, and those tagged 2 moved as one body. The undoped stacks' and crystalline oxides' values were calculated beforehand in the DFT code, with the same PAW files. A threshold shift is the vacuum step of a blank, which is the same stack with a layer of HfO₂, less this stack's.", "check_against_measurements": "This method missed its check: for six elements, differences between mean shifts were 0.32 V off, where 0.25 was allowed and predicting no change gives 0.44. That supports a large change's direction, and not its size. The other quantities are unchecked. No measured shift was compared for Ga. No measured shift was compared for V.", "limits": "There is no silicon channel, gate metal or fixed charge, and the layer was put at the interface by hand. The potentials have no explicit long-range electrostatics. PET-MAD's energies favour large dipoles more than r²SCAN's do, so it probably exaggerates differences between layers. The slab's free faces can set its gap. The melt's height is fixed by an assumed volume for each oxide, which the added thickness mostly repeats.", "note": "This is one small glass. Its step scatters from glass to glass by 0.6 to 1.2 V, depending on the layer, so only the mean of many is a prediction. A state's shares are as the DFT code divides it among the atoms, and another division would give other shares.", "zero_of_the_shifts": "The blank only adds HfO₂ to HfO₂, which should shift nothing, yet its vacuum step lies 0.26 ± 0.05 V from that of the stack with no layer, for an unknown cause. So the zero of these shifts is unsure by about that much, and those from the blank were mostly more negative than the measured ones. This layer's mean shift is negative from the blank and positive from the stack with no layer, so the calculation doesn't show which way it moves a threshold.", "threshold_shift_of_all_cells_V": {"mean": -0.063, "standard_error": 0.073, "cells": 124, "mean_from_the_stack_with_no_layer": 0.216}, "r2SCAN": {"vacuum_step_hafnia_less_silica_eV": -1.418, "slab_gap_eV": 2.399, "highest_filled_state_shares": {"O": 0.95, "Si": 0.0, "Hf": 0.05, "Ga": 0.0, "V": 0.0}, "lowest_empty_state_shares": {"O": 0.25, "Si": 0.01, "Hf": 0.01, "Ga": 0.01, "V": 0.72}, "threshold_shift_V": -0.101, "largest_force_left_eV_per_angstrom": 0.102, "dopants": {"Ga": {"effective_coordination_number": 3.7, "oxygen_bond_angstrom": 1.84, "share_of_its_oxygens_on_Si": 0.38, "share_of_its_oxygens_on_Hf": 0.15}, "V": {"effective_coordination_number": 3.85, "oxygen_bond_angstrom": 1.729, "share_of_its_oxygens_on_Si": 0.12, "share_of_its_oxygens_on_Hf": 0.44}}, "Si_O_Si_bridges": 44, "oxygens_on_one_Si": 8, "O_O_bonds": 0}, "structure_from_the_learned_potentials": {"cell_angstrom": [10.5, 10.5, 30.0], "elements": "O Si O Si O O O Si O O Si Si O O Si Si O Si O Si O O O O O O Si O O Si Si O Si O O O O O O O O O Si O Si Si Si Si O O O O O O O O Si Si O O O O Si Si O O Si O O O O Si O O Hf O Hf O O O O O O O Hf Hf O Hf O O O O O O O O O O O Hf O Hf O O O Hf Hf O Hf O Hf O O O O Hf O O O O O Hf Hf Hf O Hf O Hf O O O O O Hf Hf O Hf Hf Hf O Hf O Hf O Ga O O O O O Ga V Ga O O O V O O Ga O O V O V O O O", "tags": "100110101110011100010110001110011100100000011001011110001000101100111110121121111111111222122111222222212111222122212121222111112221211222211122111111111111111111111111", "positions_angstrom": [[5.764, 1.304, 12.635], [8.084, 5.656, 6.909], [2.458, 1.23, 8.106], [0.912, 1.633, 12.219], [4.093, 6.315, 10.301], [4.621, 7.228, 5.814], [2.509, 3.184, 10.093], [8.967, 0.831, 7.494], [3.523, 7.231, 12.838], [6.147, 8.147, 10.949], [3.062, 3.514, 11.557], [7.81, 8.662, 7.111], [7.625, 8.585, 8.744], [8.14, 6.522, 10.96], [3.027, 6.435, 11.531], [6.654, 9.26, 9.863], [8.011, 5.58, 8.538], [2.859, 3.557, 6.076], [8.404, 7.239, 6.582], [7.228, 7.405, 11.944], [5.014, 1.647, 7.552], [8.2, 8.488, 12.628], [10.063, 2.546, 12.131], [6.356, 9.006, 6.479], [0.539, 3.223, 8.274], [4.599, 8.04, 8.278], [5.944, 2.501, 11.557], [9.418, 4.418, 10.561], [6.512, 6.708, 13.284], [5.016, 5.669, 6.228], [3.93, 6.607, 8.704], [7.502, 10.3, 10.783], [1.218, 7.398, 9.503], [2.591, 4.974, 12.015], [9.648, 1.973, 6.545], [4.716, 5.544, 7.806], [1.167, 0.903, 10.751], [10.43, 6.488, 9.262], [6.643, 5.344, 6.144], [5.637, 10.237, 9.068], [2.336, 6.854, 8.462], [2.965, 3.714, 7.688], [6.07, 1.26, 8.699], [7.403, 3.15, 11.744], [2.853, 7.446, 14.304], [10.417, 3.417, 6.755], [4.815, 8.59, 6.748], [8.503, 9.95, 12.016], [9.85, 0.458, 8.788], [9.924, 9.819, 11.301], [8.217, 0.519, 13.196], [2.283, 2.486, 12.509], [1.716, 7.207, 11.021], [3.967, 4.629, 5.482], [7.546, 1.38, 8.052], [0.984, 8.976, 9.353], [6.684, 0.613, 13.794], [3.644, 0.997, 6.963], [3.87, 9.921, 6.533], [9.304, 4.615, 6.524], [4.653, 3.461, 11.636], [1.226, 3.705, 5.773], [9.025, 5.789, 9.803], [8.93, 3.692, 11.939], [8.76, 9.914, 6.706], [3.258, 1.998, 5.717], [0.241, 10.293, 9.975], [6.14, 9.654, 14.095], [5.897, 2.134, 9.996], [8.712, 4.654, 13.229], [0.899, 0.827, 13.62], [2.073, 2.758, 8.64], [5.049, 10.417, 20.652], [3.249, 9.071, 22.697], [6.885, 1.085, 20.419], [6.821, 7.636, 18.98], [1.496, 7.957, 22.982], [1.608, 7.657, 20.813], [0.091, 2.055, 16.013], [1.449, 2.44, 20.821], [10.204, 7.622, 18.994], [8.52, 2.321, 20.852], [8.626, 10.32, 20.714], [2.736, 3.138, 15.404], [3.222, 0.936, 20.397], [3.299, 6.193, 20.38], [1.55, 8.206, 17.021], [10.247, 0.044, 24.085], [8.496, 4.142, 24.511], [4.995, 4.141, 24.518], [8.489, 7.648, 20.922], [8.498, 1.336, 24.46], [1.499, 9.396, 24.509], [4.887, 7.681, 20.774], [4.054, 8.037, 15.198], [3.359, 4.813, 18.671], [10.246, 9.071, 22.696], [8.495, 9.393, 24.511], [4.996, 6.584, 24.461], [3.248, 5.291, 24.087], [10.244, 1.294, 22.5], [3.249, 0.04, 24.088], [1.494, 6.585, 24.454], [6.521, 2.172, 18.725], [1.493, 1.337, 24.458], [10.221, 1.142, 20.387], [10.189, 6.246, 20.451], [8.286, 1.223, 17.156], [6.747, 0.042, 24.087], [3.249, 3.822, 22.696], [8.495, 2.706, 22.985], [10.182, 10.182, 18.641], [6.743, 3.822, 22.698], [3.248, 1.294, 22.505], [4.997, 9.392, 24.514], [1.604, 3.587, 18.971], [6.741, 6.545, 22.505], [6.875, 10.064, 18.983], [6.744, 9.073, 22.695], [1.417, 10.385, 20.533], [10.246, 6.544, 22.501], [8.495, 7.957, 22.985], [6.745, 5.29, 24.089], [1.506, 8.843, 19.147], [4.551, 5.444, 16.333], [4.988, 3.528, 19.086], [2.212, 0.2, 15.997], [5.12, 9.016, 19.236], [1.499, 4.143, 24.511], [3.248, 6.545, 22.503], [5.0, 1.335, 24.463], [8.565, 5.194, 20.205], [8.498, 6.582, 24.455], [2.53, 6.122, 17.058], [6.833, 6.163, 20.343], [10.248, 3.82, 22.696], [4.997, 7.954, 22.986], [1.498, 2.706, 22.984], [10.248, 5.291, 24.084], [5.054, 5.079, 20.555], [8.524, 8.896, 19.322], [3.283, 9.904, 18.938], [4.996, 2.704, 22.988], [6.745, 1.296, 22.503], [7.062, 4.888, 13.92], [1.599, 8.531, 14.26], [1.403, 5.103, 20.349], [6.683, 1.522, 15.153], [6.469, 7.441, 16.303], [5.172, 2.929, 16.887], [1.686, 1.77, 14.994], [6.208, 5.818, 16.805], [5.78, 8.024, 14.658], [7.247, 4.982, 15.812], [3.239, 2.312, 18.908], [0.077, 2.17, 18.589], [1.225, 9.37, 15.754], [2.264, 6.167, 15.083], [5.545, 3.949, 13.985], [4.415, 3.701, 15.327], [5.031, 2.427, 20.826], [1.072, 4.971, 17.587], [9.918, 1.056, 17.169], [5.371, 0.234, 17.073], [6.281, 1.534, 16.9], [6.348, 5.128, 18.421], [10.162, 9.984, 16.071], [3.184, 7.353, 18.706]]}, "structure_after_r2SCAN": {"cell_angstrom": [10.5, 10.5, 30.0], "elements": "O Si O Si O O O Si O O Si Si O O Si Si O Si O Si O O O O O O Si O O Si Si O Si O O O O O O O O O Si O Si Si Si Si O O O O O O O O Si Si O O O O Si Si O O Si O O O O Si O O Hf O Hf O O O O O O O Hf Hf O Hf O O O O O O O O O O O Hf O Hf O O O Hf Hf O Hf O Hf O O O O Hf O O O O O Hf Hf Hf O Hf O Hf O O O O O Hf Hf O Hf Hf Hf O Hf O Hf O Ga O O O O O Ga V Ga O O O V O O Ga O O V O V O O O", "tags": "100110101110011100010110001110011100100000011001011110001000101100111110121121111111111222122111222222212111222122212121222111112221211222211122111111111111111111111111", "positions_angstrom": [[5.868, 1.332, 12.664], [8.084, 5.656, 6.909], [2.458, 1.23, 8.106], [1.02, 1.587, 12.171], [4.131, 6.287, 10.277], [4.621, 7.228, 5.814], [2.566, 3.185, 10.08], [8.967, 0.831, 7.494], [3.689, 7.171, 12.774], [6.195, 8.145, 10.955], [3.132, 3.521, 11.539], [7.81, 8.662, 7.111], [7.625, 8.585, 8.744], [8.179, 6.475, 10.963], [3.073, 6.42, 11.502], [6.667, 9.268, 9.861], [8.011, 5.58, 8.538], [2.859, 3.557, 6.076], [8.404, 7.239, 6.582], [7.301, 7.408, 11.922], [5.014, 1.647, 7.552], [8.293, 8.499, 12.561], [10.167, 2.488, 12.069], [6.356, 9.006, 6.479], [0.539, 3.223, 8.274], [4.599, 8.04, 8.278], [6.024, 2.521, 11.568], [9.474, 4.37, 10.484], [6.669, 6.732, 13.307], [5.016, 5.669, 6.228], [3.93, 6.607, 8.704], [7.547, 10.302, 10.754], [1.223, 7.399, 9.508], [2.618, 4.966, 11.988], [9.648, 1.973, 6.545], [4.716, 5.544, 7.806], [1.266, 0.908, 10.676], [10.43, 6.488, 9.262], [6.643, 5.344, 6.144], [5.637, 10.237, 9.068], [2.336, 6.854, 8.462], [2.965, 3.714, 7.688], [6.07, 1.26, 8.699], [7.506, 3.135, 11.71], [3.089, 7.313, 14.268], [10.417, 3.417, 6.755], [4.815, 8.59, 6.748], [8.579, 9.963, 11.96], [9.85, 0.458, 8.788], [10.008, 9.866, 11.282], [8.348, 0.534, 13.134], [2.37, 2.474, 12.489], [1.763, 7.209, 11.015], [3.967, 4.629, 5.482], [7.546, 1.38, 8.052], [0.984, 8.976, 9.353], [6.846, 0.646, 13.775], [3.644, 0.997, 6.963], [3.87, 9.921, 6.533], [9.304, 4.615, 6.524], [4.722, 3.481, 11.663], [1.226, 3.705, 5.773], [9.045, 5.76, 9.787], [9.047, 3.647, 11.88], [8.76, 9.914, 6.706], [3.258, 1.998, 5.717], [0.292, 10.317, 9.94], [6.274, 9.704, 14.115], [5.923, 2.128, 10.009], [8.925, 4.638, 13.154], [1.088, 0.738, 13.54], [2.073, 2.758, 8.64], [5.526, 10.213, 20.592], [3.736, 8.839, 22.629], [7.35, 0.904, 20.344], [7.318, 7.452, 18.882], [1.984, 7.725, 22.915], [2.097, 7.469, 20.755], [0.503, 1.936, 15.952], [1.924, 2.243, 20.759], [10.691, 7.479, 18.949], [8.998, 2.122, 20.782], [9.097, 10.125, 20.651], [3.141, 2.963, 15.348], [3.708, 0.758, 20.327], [3.767, 6.01, 20.324], [1.976, 8.09, 16.98], [10.735, -0.188, 24.018], [8.983, 3.909, 24.444], [5.482, 3.909, 24.451], [8.959, 7.453, 20.844], [8.986, 1.104, 24.393], [1.986, 9.163, 24.441], [5.387, 7.477, 20.693], [4.258, 7.969, 15.154], [3.802, 4.66, 18.62], [10.734, 8.839, 22.628], [8.983, 9.161, 24.444], [5.484, 6.352, 24.394], [3.736, 5.059, 24.02], [10.731, 1.062, 22.433], [3.736, -0.192, 24.02], [1.981, 6.353, 24.386], [6.986, 2.053, 18.677], [1.98, 1.105, 24.39], [10.694, 0.958, 20.319], [10.653, 6.064, 20.372], [8.705, 1.132, 17.095], [7.234, -0.19, 24.02], [3.737, 3.589, 22.629], [8.982, 2.474, 22.918], [10.637, 10.06, 18.573], [7.23, 3.59, 22.63], [3.736, 1.062, 22.438], [5.485, 9.16, 24.447], [2.065, 3.429, 18.937], [7.229, 6.313, 22.438], [7.34, 9.896, 18.909], [7.232, 8.841, 22.628], [1.895, 10.2, 20.47], [10.734, 6.312, 22.433], [8.983, 7.725, 22.917], [7.233, 5.058, 24.022], [1.984, 8.682, 19.102], [4.941, 5.389, 16.31], [5.435, 3.378, 19.038], [2.582, 0.078, 15.82], [5.592, 8.839, 19.165], [1.987, 3.911, 24.443], [3.735, 6.312, 22.436], [5.488, 1.103, 24.396], [9.032, 5.014, 20.113], [8.985, 6.35, 24.388], [2.924, 6.004, 17.019], [7.302, 5.986, 20.274], [10.735, 3.587, 22.628], [5.484, 7.722, 22.919], [1.986, 2.474, 22.916], [10.735, 5.059, 24.017], [5.516, 4.885, 20.527], [8.999, 8.728, 19.251], [3.767, 9.752, 18.864], [5.483, 2.472, 22.92], [7.233, 1.064, 22.436], [7.321, 4.935, 13.897], [1.791, 8.349, 14.237], [1.871, 4.917, 20.336], [7.019, 1.576, 15.103], [6.639, 7.523, 16.354], [5.582, 2.871, 16.881], [2.042, 1.66, 14.836], [6.56, 5.856, 16.826], [5.996, 8.055, 14.682], [7.594, 5.113, 15.762], [3.705, 2.158, 18.864], [0.531, 2.037, 18.536], [1.578, 9.243, 15.716], [2.595, 6.0, 15.052], [5.852, 3.938, 13.952], [4.792, 3.607, 15.328], [5.506, 2.215, 20.764], [1.484, 4.861, 17.61], [10.34, 0.957, 17.12], [5.855, 0.158, 16.999], [6.727, 1.479, 16.863], [6.744, 5.02, 18.37], [10.533, 9.867, 16.045], [3.633, 7.203, 18.654]]}, "run_times": ["melt and quench of 2 cells with the learned potential PET-MAD, 64 runs (168 atoms): 2,579 to 6,578 s each on 4 vCPUs (AMD EPYC, Intel Xeon).", "r²SCAN relaxation, 128 runs (168 atoms): 126 to 1,663 s each on 16 vCPUs (AMD EPYC, Intel Xeon).", "HSE06 single point, 4 runs (168 atoms): 616 to 1,709 s each on 16 vCPUs (AMD EPYC, Intel Xeon)."]}